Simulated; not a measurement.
{"formula": "ScCuZn2", "space_group": "F-43m", "property": "optical response and colour of a metal", "method": {"name": "r²SCAN", "program": "dft", "known_error": "In our tests on 21 metals, its reflectance near 633 nm missed the measured one by 4 percentage points in the median, but by 19 to 28 in copper, TiN and AuAl₂, and in an earlier test by 38 in VN."}, "notes": ["The spectrum is that of independent particles, without local fields or spin–orbit coupling. The free electrons' damping isn't calculated, but taken as 0.1 eV. The transitions between bands are smeared by 0.1 eV, and their lifetimes, which would smooth peaks and dips, are left out.", "A reflectance is a flat surface's at normal incidence, and the colour is that of its mirror reflection in daylight. They and ε are means over polarisations. The film is free-standing and has that mean ε, and the sunlight is AM1.5G. The sphere is far smaller than the wavelength, and a value for a range is a mean over photon energy. The dip is the lowest clear local minimum from 390 to 750 nm, and its place is only rough.", "r²SCAN puts the filled d bands of Cu too high, so any transitions from them begin too low, in a true metal by some tenths of an eV.", "The lowest plasmon is taken as the first energy at which ε₁ rises through zero with an ε₂ under 2, or under 5 if that zero is sharp. The strongest peak of energy loss can lie far higher. Over 8 eV ε₁ often grazes zero, so the plasmon can be many eV wide, and another zero could have counted. Its energy hasn't been tested against measurement."], "structure": {"cell": {"a": 6.205}, "sites": [["Sc", "4a", 0, 0, 0], ["Cu", "4c", 0.25, 0.25, 0.25], ["Zn", "4b", 0.5, 0.5, 0.5], ["Zn", "4d", 0.75, 0.75, 0.75]], "relaxed_in": "r²SCAN", "starting_structure": "a calculated one from the Alexandria database"}, "values": {"unscreened_plasma_energy_of_free_electrons_eV": 5.19, "lowest_plasmon_eV": 13.69, "interband_onset_eV": null, "reflectance_percent": {"450 nm": 37, "550 nm": 44, "633 nm": 60, "650 nm": 60}, "permittivity_at_633_nm": {"ε1": -7.1, "ε2": 15}, "dip_in_reflectance": {"wavelength_nm": 410, "reflectance_percent": 34}, "interband_ε2": {"0.5 eV": 16, "0.75 eV": 15, "1 eV": 28, "1.25 eV": 29, "1.5 eV": 24, "2 eV": 14, "3 eV": 8.6, "5 eV": 12}, "plasmonic_quality_−ε1/ε2_at_633_nm": 0.47, "colour_CIELAB": {"L*": 74, "a*": 12, "b*": 12, "C*": 17}, "sunlight_absorbed_by_an_opaque_piece_percent": 44, "daylight_through_a_10_nm_film_percent": 41, "absorption_of_a_small_sphere_in_water_um2_per_um3": {"400 to 700 nm": 20, "700 to 1350 nm": 5.6}, "mean_interband_ε2_from_800_to_2500_nm": 23}, "ground_state": {"method": "r²SCAN", "program": "dft", "energy_above_hull_meV_per_atom": 31, "magnetic_order": "none"}, "notes_on_the_results": {"notes": ["The mean ε₁ first rises through zero at 0.93 eV, but with an ε₂ of 27 that is too damped to count as a plasmon. The lowest zero that is sharp, or has little loss, is the plasmon at 13.69 eV.", "Up to 8 eV, the mean ε₂ of the transitions between bands has local peaks of 30 at 1.2 eV and 15 at 3.6 eV. It is already over 1 at 0.3 eV, the lowest energy that is looked at, so no onset is given. A clear window, in which it stays under 1 just above the plasmon, is looked for only where the plasmon lies under 5 eV.", "Between 0.5 and 5 eV, a small sphere of it in water absorbs with its most prominent peak at 2.24 eV, where its cross-section for each volume is 29 μm² per μm³ and ε is −2.1 + 8.1i. By 5 eV that cross-section has risen further, to 44. The sphere's plasmon needs ε₁ near −3.5 and a small ε₂.", "The remaining notes are on the crystal's structure and ground state.", "Another structure of this formula, one from Alexandria in space group Cmcm, lies 15 meV per atom below the crystal."]}, "run_times": {"this_property": ["r²SCAN single point with independent-particle optics (4 atoms, 1,024 k-points, 52 bands, k·p interpolation between the k-points): 29 s on 4 vCPUs (AMD EPYC)."]}}